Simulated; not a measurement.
{"formula": "Sc2NiPdSb2", "space_group": "Pm", "property": "refractive index and optical absorption", "method": {"name": "r²SCAN by independent particles, moved to HSE06's gap, without excitons, local fields, phonons or spin–orbit coupling", "program": "dft", "known_error": "In our tests on 54 crystals with direct gaps over 1.2 eV, it missed the refractive index measured below the gap by 3% on average, while Abbe numbers were about a quarter too high, and absorption near the edge was often only half the measured."}, "notes": ["If p, d or f levels of Sb form a band edge, spin–orbit coupling mixes them, which can brighten a weak or forbidden transition, though not one that parity forbids.", "The onsets share the error of HSE06's gap. In our tests on eight compounds of Cr, Fe, Co or Ni without moments, HSE06's gap was always wider than the measured one, by 0.5 to 2.3 eV, about as much as it lay above plain r²SCAN's."], "caution": "Some of these results are doubtful; see the notes after them.", "values": {"refractive_index_at_long_wavelengths": 4.06, "electronic_permittivity": 16.5, "refractive_index_at_589_nm": 4.58, "refractive_index_at_589_nm_by_polarisation": {"along c": 4.55, "perpendicular to the bc plane": 4.61, "along b": 4.6}, "birefringence_at_long_wavelengths": 0.017, "birefringence_at_589_nm": 0.061, "abbe_number": null, "onset_of_direct_absorption_at_1_per_μm_eV": 1.24, "onset_above_band_gap_eV": 1.01, "onset_of_direct_absorption_at_10_per_μm_eV": 1.36, "direct_absorption_at_589_nm_per_μm": 34, "efficiency_of_an_ideal_solar_cell_0.5_μm_thick_by_direct_absorption_percent": 1.2}, "structure": {"cell": {"a": 7.622, "b": 4.387, "c": 14.574, "beta": 99.81}, "sites": [["Sc", "1a", 0, 0, 0], ["Sc", "1a", 0.2441, 0, 0.751], ["Sc", "1a", 0.4924, 0, 0.502], ["Sc", "1a", 0.7467, 0, 0.2447], ["Sc", "1b", 0.0031, 0.5, 0.5034], ["Sc", "1b", 0.2461, 0.5, 0.2447], ["Sc", "1b", 0.5013, 0.5, 0.0024], ["Sc", "1b", 0.7577, 0.5, 0.7551], ["Ni", "1a", 0.1854, 0, 0.5652], ["Ni", "1a", 0.6874, 0, 0.0619], ["Ni", "1a", 0.9401, 0, 0.8156], ["Ni", "1b", 0.1864, 0.5, 0.0612], ["Pd", "1a", 0.4327, 0, 0.3095], ["Pd", "1b", 0.4369, 0.5, 0.8143], ["Pd", "1b", 0.6864, 0.5, 0.566], ["Pd", "1b", 0.9363, 0.5, 0.3103], ["Sb", "1a", 0.1238, 0, 0.3809], ["Sb", "1a", 0.3713, 0, 0.1183], ["Sb", "1a", 0.6349, 0, 0.879], ["Sb", "1a", 0.8832, 0, 0.631], ["Sb", "1b", 0.119, 0.5, 0.8784], ["Sb", "1b", 0.3644, 0.5, 0.6245], ["Sb", "1b", 0.6236, 0.5, 0.3756], ["Sb", "1b", 0.8731, 0.5, 0.1191]], "relaxed_in": "r²SCAN", "starting_structure": "a calculated one from the Open Quantum Materials Database"}, "ground_state": {"method": "r²SCAN", "program": "dft", "energy_above_hull_meV_per_atom": 11, "magnetic_order": "none"}, "notes_on_the_results": {"notes": ["Every transition is moved up by 0.09 eV, which makes the least direct gap 0.34 eV, as in HSE06. The band gap in HSE06 is 0.24 eV, and without phonons nothing is absorbed between the two.", "The transition across r²SCAN's least direct gap, at Γ, is forbidden or nearly so: its Kane energy 2|p|²/m is under 0.01 eV. The first transition at that point whose mean Kane energy is 1 eV or more lies 1.19 eV higher.", "Direct absorption that is under 1 per μm, but can still matter in a thick piece, begins at the least direct gap of 0.34 eV.", "The polarisations' onsets lie close together: their spread, from where one reaches 1 per μm to where all do, is 0.02 eV.", "Up to 7 eV, the mean ε₂, smoothed by 0.1 eV, has peaks of 19 at 2.5 eV and 16 at 4.5 eV.", "Light of 589 nm lies above the direct gap, so the index there is the real part of a complex one, which we haven't tested and which can change fast with the wavelength. The mean index doesn't rise from 656 nm to 486, where it is 4.60 and 4.09, so it has no Abbe number.", "Sunlight (AM1.5G) offers 69.0 mA/cm² above the band gap of 0.24 eV, of which a film 500 nm thick on a mirror, with no reflection at its front, absorbs 40.8 by direct transitions. With only the radiative loss of a perfect absorber with that gap, a film's efficiency would be 1.2%.", "Spin–orbit coupling, which is left out, narrows the least direct gap by 0.05 eV, and may move the onsets by as much.", "The remaining notes are on the crystal's structure and ground state.", "The ground state's band edges weren't searched for again with spin–orbit coupling, so its gap with that may be too wide.", "Without spin–orbit coupling, a narrow gap in r²SCAN of a compound of Sb, Te, Hg or Tl can be too wide as well as too narrow."]}, "run_times": {"this_property": ["HSE06 single point with band energies, 2 runs (24 atoms, 32 k-points): 65 s (bands at 3 k-points) and 95 s (bands at 5 k-points) on 32 vCPUs (AMD EPYC).", "r²SCAN single point with independent-particle optics (24 atoms, 64 k-points, 349 bands, k·p interpolation between the k-points): 2.2 min on 16 vCPUs (AMD EPYC).", "r²SCAN single point with independent-particle optics (24 atoms, 64 k-points, 1 k-point for the optics, 109 empty bands): 96 s on 16 vCPUs (AMD EPYC).", "Together these used 2.4 vCPU-hours."]}}